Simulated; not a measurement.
{"formula": "Tm3Ni6Ga2", "space_group": "Im-3m", "property": "orbital make-up of the electronic states", "method": {"name": "r²SCAN, with Löwdin's projections of the states", "program": "our DFT code", "known_error": "In our tests on 61 crystals, our DFT code and VASP agreed within 0.05 eV on a centre and 1 point on a share nine times in ten, but another choice of orbitals often changes a share by 10 to 60% of itself, and typically moves a centre by 0.1 eV, or by 0.3 for an early metal's d and 0.7 for a metal's p."}, "notes": ["Our DFT code projects the states on free atoms' orbitals, made orthogonal by Löwdin's method, and our own script averages over energy, so counts and shares are approximate.", "A shell's centre is the mean energy of the middle 80% of its filled states, over all its element's atoms, and its marks are the means around their 10% and 90% points. Its count includes its share of the bonds, so a formally empty shell has one too.", "Energies are from the Fermi level, and states are counted down to −12 eV, or −17 for Tm 5d, Ga 4s and Ga 4p. A shell may have gaps between its marks, so its centre is a mean and needn't be a level. Weight in a distant band can pull a mark far out, and the centre too.", "Densities of states are of both spins, and are converged to about 5%, except beside narrow peaks and in dips. Those at the Fermi level are averaged over about 0.1 eV, so beside a steep edge they take in its tail.", "The rest of the states lies in shells that aren't named, such as most elements' outer s, or in no orbital, as between the atoms. Most metals' empty p shells aren't projected on, so their neighbours' counts and shares take in part of that weight.", "The d shell of Tm is wide enough to take in part of the neighbours' states, so its weight in the filled states and at the Fermi level can be too high.", "The remaining notes are on the crystal's structure and ground state.", "Tm is calculated as trivalent, with its 4f electrons held in the core, so their moment and levels are left out. Its PAW file is pslibrary's, regenerated with an added f projector that was set by agreement with VASP."], "values": {"filled_shells": {"Tm 5d": {"electrons_per_atom": 2.2, "centre_eV": -2.55, "lower_mark_eV": -5.9, "upper_mark_eV": -0.5}, "Ni 3d": {"electrons_per_atom": 8.9, "centre_eV": -2.04, "lower_mark_eV": -3.4, "upper_mark_eV": -1.0}, "Ga 4s": {"electrons_per_atom": 1.2, "centre_eV": -7.42, "lower_mark_eV": -8.9, "upper_mark_eV": -3.0}, "Ga 4p": {"electrons_per_atom": 2.5, "centre_eV": -3.42, "lower_mark_eV": -5.6, "upper_mark_eV": -0.8}}, "states_at_the_fermi_level_per_eV_per_atom": 0.55, "mean_states_per_eV_per_atom_in_ranges_from_the_fermi_level": {"−1.5 to 0 eV": 1.3, "−0.3 to 0 eV": 0.59, "0 to 0.3 eV": 0.5, "0 to 1.5 eV": 0.54}, "shares_at_the_fermi_level_percent": {"Ni 3d": 39, "Tm 5d": 29, "Ga 4p": 18, "Ga 4s": 1, "the rest": 13}, "states_at_the_fermi_level_per_eV_per_atom_of_its_element": {"Tm 5d": 0.59, "Ni 3d": 0.4, "Ga 4s": 0.033, "Ga 4p": 0.54}}, "structure": {"cell": {"a": 8.746}, "sites": [["Tm", "12e", 0.2932, 0, 0], ["Ni", "24h", 0, 0.3366, 0.3366], ["Ga", "8c", 0.25, 0.25, 0.25]], "relaxed_in": "r²SCAN", "starting_structure": "a calculated one from the Materials Project"}, "ground_state": {"method": "r²SCAN", "program": "our DFT code", "energy_above_hull_meV_per_atom": 0, "magnetic_order_without_4f_moments": "none"}, "notes_on_the_results": {"notes": ["Within 1.5 eV of the Fermi level the density of states, per eV and atom and averaged over about 0.1 eV, is highest (3.00) at −1.20 eV. It stays above half of that from −2.33 to −0.93 eV, which reaches beyond those 1.5 eV. Within 1.5 eV of the Fermi level it is lowest (0.17) at +1.15 eV."]}, "run_times": {"this_property": ["Our DFT code, r²SCAN single point with density of states (22 atoms, 6×6×6 k-mesh, 11×11×11 k-mesh for the density of states): 35 s on 16 vCPUs (AMD EPYC)."]}}